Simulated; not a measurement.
{"formula": "KNa2P3O9", "space_group": "P-1", "property": "point defect", "of": {"defect": "Na vacancy", "site": ["Na", "2i", 0.2851, 0.2166, 0.4869]}, "method": {"name": "r²SCAN supercell at one k-point, searched from several starting structures in PBEsol, corrected for its size, and set against HSE06's band edges", "program": "VASP 6.6.1, with our DFT code for the band edges and the permittivity, and pydefect 0.10.1 for the correction"}, "notes": ["The remaining notes are on the crystal's structure and ground state.", "The gap in r²SCAN is typically 20 to 30% too narrow, by our tests."], "caution": "Some of these results are doubtful; see the notes after them.", "structure": {"cell": {"a": 6.728, "b": 6.878, "c": 9.449, "alpha": 86.91, "beta": 70.04, "gamma": 75.55}, "sites": [["K", "2i", 0.1588, 0.4648, 0.1628], ["Na", "2i", 0.2274, 0.9273, 0.8294], ["Na", "2i", 0.2851, 0.2166, 0.4869], ["P", "2i", 0.237, 0.7448, 0.4763], ["P", "2i", 0.2931, 0.9547, 0.1942], ["P", "2i", 0.3746, 0.3877, 0.7811], ["O", "2i", 0.0623, 0.6496, 0.5671], ["O", "2i", 0.1492, 0.8723, 0.3503], ["O", "2i", 0.1576, 0.0042, 0.0963], ["O", "2i", 0.248, 0.2659, 0.7386], ["O", "2i", 0.2583, 0.5785, 0.8697], ["O", "2i", 0.3326, 0.867, 0.548], ["O", "2i", 0.3943, 0.1067, 0.2294], ["O", "2i", 0.4317, 0.5682, 0.3662], ["O", "2i", 0.479, 0.7483, 0.1264]], "relaxed_in": "r²SCAN", "starting_structure": "a measured one from the Crystallography Open Database"}, "values": {"stable_charges": null, "transition_levels": null, "formation_energy_with_fermi_level_at_valence_band_top_eV": null, "formation_energy_with_fermi_level_in_mid_gap_eV": null}, "ground_state": {"method": "r²SCAN", "program": "our DFT code", "energy_above_hull_meV_per_atom": 1, "magnetic_order": "none"}, "notes_on_the_results": {"notes": ["Charges from +3 to −1 were calculated, in a supercell of 90 atoms whose images lie 10.8 Å apart. There, at one mean-value k-point, away from Γ, VASP relaxed 14 defect structures with PBEsol, and then, with r²SCAN, the best at each charge that the defect held. A relaxation stops, often at its first step in the second functional, once it is predicted to gain under 4 meV more in the first or 8 meV in the second, and that gain is counted. One that runs out of steps may have up to 50 meV left. The size correction (after Kumagai and Oba) uses a static permittivity of 5.4 to 6.7 by axis. Of two sites it is on the one that is lowest at a charge of −1, by 0.43 eV in PBEsol. Its other charges were started only there, and on another site its levels may differ.", "The band edges are HSE06's, by our DFT code, 7.2 eV apart. Aligned by the mean electrostatic potential, HSE06's valence-band top lies 0.84 eV below r²SCAN's, and its conduction-band bottom 0.29 eV above r²SCAN's, whose gap is 6.02 eV with the supercell's settings. Unless it is said below, a deep level stays put while those edges move, so its depth changes by that edge's shift.", "The defect's levels aren't settled, since at a charge of −1 a run didn't finish or didn't settle.", "The study goes on without counting those runs of the defect, so none of the numbers below is settled. As the Fermi level rises through the gap, the defect's charge goes from 0 to −1. (0/−1) lies 2.12 eV above the valence-band top and 5.04 eV below the conduction-band bottom: its hole traps itself on a pair of O that were 2.57 Å apart. That comes from the closed shell's own orbital, counted from the band edge, which avoids the self-interaction that spreads such a carrier. This level moves with that edge, so HSE06's shift is no part of its depth.", "At a charge of −1, its 5 nearest O (at first 2.34 to 2.50 Å away) move about 0.25 Å outwards. At a charge of 0 the defect has the trapped hole. It is shared by two O, which close from 2.57 to 2.36 Å and hold 58% and 36% of its orbital.", "Formation energy, not settled: −0.27 eV with the Fermi level in mid-gap (1.19 eV at the valence-band top and −3.85 eV at the conduction-band bottom), under the conditions of growth that favour the defect most, with a chemical potential, counted from the element at 0 K, of −3.99 eV for Na, in equilibrium with O₂ gas at 1000 K and 1 bar, solid KNaP₂O₆ (structure by analogy) and solid K₂P₄O₁₁ from our own calculations. Under the conditions that favour it least, it costs 1.88 eV more. Where the energy is below zero, the defect would form until it had moved the Fermi level. These energies put the crystal 1 meV per atom above its competing phases of other formulas, which is within the functional's error, so it is taken as level with them, which narrows the chemical potentials' range or fixes them.", "At a charge of 0 the defect can capture an electron from the conduction-band bottom, which frees 5.04 eV. Its luminescence isn't settled, since its levels aren't, so these numbers are only for information. The atoms then move, by 3.5 amu^½ Å in mass-weighted distance, and give 1.63 eV to phonons, so the emission peaks at 3.41 eV. Of that relaxation, 0.51 eV is the correction for the cell's size, mostly for the ions' polarisation beyond it. The motion and its forces are only those within the cell. By the forces that set off that motion, the phonons' mean energy is 80 meV, and so the Huang–Rhys factor is 20. That makes the band 0.85 eV wide at half its height in the cold, and 0.89 eV at 300 K. The two states' parabolas cross 1.8 eV up, which is the classical barrier to capture without light. Any error in HSE06's gap passes into these energies.", "At a charge of −1 at least one starting structure didn't settle, or rearranged the whole cell, and is left out."], "on_the_method": {"known_error": "This sort of defect wasn't checked systematically, but donors' levels deeper than 0.1 eV were 0.4 eV from measured ones on average, and anion vacancies' 0.6 eV; formation energies were 0.5 eV off for Schottky and Frenkel pairs, nearly all in halides, and a like calculation of neutral oxygen vacancies was 0.8 eV off."}}, "run_times": {"this_property": ["Our DFT code, r²SCAN single point (30 atoms, 24 k-points): 23 s on 4 vCPUs (AMD EPYC).", "Our DFT code, HSE06 single point with band energies (30 atoms, 18 k-points, bands at 3 k-points): 2.1 min on 16 vCPUs (AMD EPYC).", "Our DFT code, r²SCAN single point with band energies (30 atoms, 60 k-points, bands at 4 k-points): 13 s on 16 vCPUs (AMD EPYC).", "Our DFT code, r²SCAN DFPT Γ-point phonons, permittivity and Born charges with their ground state (30 atoms, 24 k-points, further k-points of its own for the field's response): 87 s on 16 vCPUs (AMD EPYC).", "pydefect, finite-size charge corrections, 22 runs: 2 to 4 s each on 4 vCPUs, summing to 55 s.", "Its runs, timed or not, include those on the perfect crystal, and any on an element, but not those behind its hull of competing phases."]}}